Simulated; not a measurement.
{"formula": "Ca2LaNi6Pt3", "space_group": "R-3m", "property": "magnetocrystalline anisotropy and orbital moments", "method": {"name": "r²SCAN with spin–orbit coupling, in the projected form, by second variation, summed by tetrahedra, without the spins' canting", "program": "dft", "known_error": "On 20 ferromagnetic metals in our tests, given their measured structures and orders, it had the measured easy direction for 16 and the anisotropy constant within a factor of two for 10, but another order can reverse its sign. r²SCAN has no unique form for spins that can tilt. On 60 random magnets with small cells, in the DFT code but with smearing, older PAW data and coarser k-meshes, the spin–orbit part in its multicollinear form, which we trust less, differed from the projected form's by a median of 21%, and had the other sign for 6."}, "notes": ["With so heavy an element, second variation can be a third off a self-consistent result.", "The anisotropy is for 0 K, and includes the dipolar energy. We haven't tested the orbital moments against measurements.", "An element's sites are numbered as they come in the structure.", "The remaining notes are on the crystal's structure and ground state.", "r²SCAN can give a metal moments that are too large, or that the real one lacks, and can choose the wrong order."], "values": {"anisotropy_constant_MJ_per_m3": 1.47, "anisotropy_energy_meV_per_magnetic_atom": 0.3, "easy_axis": "c", "direction_is_clear_of_the_k_point_error": true, "spin_magnetisation_T": 0.15, "orbital_moments_μB": {"spins along c": {"Ni": 0.036, "Pt1": 0.017, "Pt2": 0.021}, "spins along a": {"Ni": 0.029, "Pt1": 0.028, "Pt2": 0.036}}}, "structure": {"cell": {"a": 5.136, "c": 25.347}, "sites": [["Ca", "6c", 0, 0, 0.1417], ["La", "3a", 0, 0, 0], ["Ni", "18h", 0.1662, 0.8338, 0.2502], ["Pt", "3b", 0, 0, 0.5], ["Pt", "6c", 0, 0, 0.3322]], "relaxed_in": "r²SCAN", "starting_structure": "a calculated one from the Open Quantum Materials Database"}, "ground_state": {"method": "r²SCAN", "program": "dft", "energy_above_hull_meV_per_atom": 92, "magnetic_order": "ferromagnetic"}, "notes_on_the_results": {"notes": ["Spin–orbit coupling is added to the collinear state by second variation. In r²SCAN the spin moments within atomic spheres are Ca −0.04, La −0.04, Ni 0.48, Pt1 0.06, Pt2 0.11 μB.", "The easy axis is c. Spins at right angles to it, along a, cost 0.295 meV per magnetic atom more, so K = 1.47 MJ/m³, to within about 0.09 from the k-points and how they are summed.", "In meV per magnetic atom, the energy along a less that along c is made of +0.258 from spin–orbit coupling in second variation with smearing, +0.038 from removing the smearing and −0.001 from the dipolar fields between the atoms (without a sample's shape). Half the change in each element's spin–orbit energy is Ca −0.001, La −0.002, Ni −0.032, Pt +0.283. That splits what two elements cause together equally between them, and would add up to the first part if second order were exact.", "Orbital moments are means over a site's atoms, projected on orthogonalised (Löwdin) atomic orbitals, in second variation, and positive where parallel to the atom's spin.", "The anisotropy field 2|K|/M would be 24.2 T and the hardness 8.89, but no field, magnetic hardness or energy product is given as a value where μ₀M is under 0.2 T.", "The dipolar part is summed over the spin density of the run without spin–orbit coupling. It leaves out each atom's field on itself, taking an atom to be all the points that lie nearest to it.", "In its projected form, r²SCAN sees the spin density only along the direction that is being tested, so a tilt of the spins away from that direction has no exchange field. Symmetry lets the spins cant when they lie along some of these directions. The projected form leaves out the energy of that canting, which can exceed the whole anisotropy, and reverse its sign.", "The finest k-mesh has 6,912 points. The directions' energies are summed on it by tetrahedra, which have no smearing but converge more slowly with the k-mesh. The density, the spin and orbital moments and the elements' shares have a Gaussian smearing of 0.1 eV. The PAW data and the cutoff, of 627 eV, are the defaults of the DFT code."]}, "run_times": {"this_property": ["r²SCAN single point (12 atoms, 256 k-points, spin-polarised): 1.7 min on 4 vCPUs (Intel Xeon).", "NumPy and SciPy, dipolar sum over the spin density: 13 s on 4 vCPUs (Intel Xeon).", "r²SCAN single point with force-theorem magnetic anisotropy, continued from the converged state, 2 runs (12 atoms, 256 k-points, spin-polarised): 13 min (2,048-point k-mesh for the non-self-consistent bands) and 27 min (6,912-point k-mesh for the non-self-consistent bands) on 4 vCPUs (Intel Xeon).", "Together these used 2.8 vCPU-hours."]}}